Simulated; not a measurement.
{"formula": "Ni2GeSe4", "space_group": "Pnma", "property": "band gap", "method": {"name": "HSE06, without phonons or spin–orbit coupling", "program": "dft", "known_error": "In our tests on 44 magnetic insulators of 3d metals, HSE06 missed the measured gap, mostly an edge of absorption, by 0.7 eV on average, and was usually too wide."}, "notes": ["HSE06's band edges were sought on its k-mesh, at points where the ground state's bands lie at or near their edges, and where its own levels pointed to a narrower gap. So a place that symmetry doesn't fix is usually taken from those bands, and is only rough.", "HSE06 can open a false gap in a magnetic chalcogenide, pnictide or intermetallic compound of V, Cr, Fe, Co or Ni that is really a metal, or make a real gap far too wide: in one of our tests three times the measured one.", "Coordinates of k are in the reciprocal axes of the conventional cell.", "The remaining notes are on the crystal's structure and ground state.", "r²SCAN's large moments can open a gap in a chalcogenide or pnictide of Fe, Co or Ni that is really a metal, as FeSe is, though a real gap may also be over twice as wide.", "r²SCAN can choose the wrong magnetic order, or give one to a crystal that really has none."], "caution": "The crystal's structure or ground state is in some doubt; see the notes after the results.", "structure": {"cell": {"a": 12.704, "b": 7.383, "c": 6.069}, "sites": [["Ni", "4a", 0, 0, 0], ["Ni", "4c", 0.2346, 0.25, 0.4961], ["Ge", "4c", 0.4131, 0.25, 0.0753], ["Se", "4c", 0.0793, 0.25, 0.2463], ["Se", "4c", 0.4098, 0.25, 0.6864], ["Se", "8d", 0.1687, 0.5019, 0.7568]], "relaxed_in": "r²SCAN", "starting_structure": "a guess, made by putting other elements into another crystal's structure, and relaxing or resizing it with learned potentials"}, "values": {"band_gap_eV": 1.77, "gap_type": "indirect, but nearly direct", "valence_top_at": "near k = (0, 0, 0.25)", "conduction_bottom_at": "near k = (0, 0, 0.33)", "least_direct_gap_eV": 1.79, "least_direct_gap_at": "near k = (0, 0, 0.29)"}, "ground_state": {"method": "r²SCAN", "program": "dft", "energy_above_hull_meV_per_atom": 15, "band_gap_eV": 0.84, "magnetic_order": "antiferromagnetic"}, "notes_on_the_results": {"notes": ["At their nearest, the two edges' k-points lie 0.09 Å⁻¹ apart.", "The remaining notes are on the crystal's structure and ground state.", "A non-collinear magnetic order, of which none was calculated, is likely to be lower.", "In its magnetic order, a distortion shifts atoms by up to 0.07 Å, which is averaged out in the structure that is given."]}, "run_times": {"this_property": ["HSE06 single point with band energies (28 atoms, 18 k-points, bands at 11 k-points, spin-polarised): 5.6 min on 32 vCPUs (Intel Xeon)."]}}